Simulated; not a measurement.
{"formula": "IrICl2", "space_group": "P-1", "property": "effective masses", "method": {"name": "r²SCAN+rVV10 without spin–orbit coupling or phonons, as the bare bands' conductivity masses, averaged over each edge's carriers at 300 K", "program": "The DFT code and BoltzTraP2 26.3.1", "known_error": "We have no test on the edges of a gap that may lie between d levels, whose masses depend strongly on the functional."}, "notes": ["A carrier's mass is the harmonic mean over directions.", "The distance to the next band is the least at one k-point, among the states within 0.1 eV of the edge.", "Spin–orbit coupling on its heavy atoms can change the masses markedly.", "Coordinates of k are in the reciprocal axes of the conventional cell.", "The remaining notes are on the crystal's structure and ground state.", "In our tests on compounds of Rh, Ir, Pd, Pt or Au with oxygen or a halogen, the gap in r²SCAN+rVV10 was typically 30 to 50% narrower than HSE06's, which may itself be too wide."], "values": {"electron_mass_mₑ": 2.0, "electron_masses_by_direction_mₑ": {"along [10−1]": 1.2, "at 16° from b": 2.0, "at 19° from [101]": 4.9}, "electron_mass_within_layers_mₑ": 2.4, "electron_density_of_states_mass_mₑ": 5.7, "effective_density_of_conduction_states_at_300_K_per_cm3": 3.4e+20, "conduction_bottom_at": "near k = (0.26, 0.33, 0.63)", "distance_to_the_next_conduction_band_eV": 0.12, "hole_mass_mₑ": 1.8, "hole_masses_by_direction_mₑ": {"at 14° from a": 0.94, "at 7° from the normal to the ac plane": 2.1, "at 13° from [10−1]": 7.4}, "hole_mass_within_layers_mₑ": 1.4, "hole_density_of_states_mass_mₑ": 3.1, "effective_density_of_valence_states_at_300_K_per_cm3": 1.3e+20, "valence_top_at": "zone-boundary point k = (0, 0.5, 0)", "distance_to_the_next_valence_band_eV": 0.32}, "structure": {"cell": {"a": 6.113, "b": 6.42, "c": 7.074, "alpha": 62.83, "beta": 63.56, "gamma": 61.74}, "sites": [["Ir", "2i", 0.1712, 0.1579, 0.0005], ["I", "2i", 0.2473, 0.5853, 0.7572], ["Cl", "2i", 0.0619, 0.785, 0.2194], ["Cl", "2i", 0.427, 0.0665, 0.2167]], "relaxed_in": "r²SCAN+rVV10", "starting_structure": "a calculated one from the Open Quantum Materials Database"}, "ground_state": {"method": "r²SCAN+rVV10", "program": "dft", "energy_above_hull_meV_per_atom": 12, "magnetic_order": "none"}, "run_times": {"this_property": ["r²SCAN+rVV10 single point with band energies, 5 runs (8 atoms, 48 k-points): from 8 s (bands at 256 k-points) to 15 s (bands at 289 k-points) on 16 vCPUs (Intel Xeon), summing to 57 s.", "r²SCAN+rVV10 single point with band energies (8 atoms, 48 k-points, bands at 1 k-point): 7 s on 4 vCPUs (Intel Xeon).", "BoltzTraP2, band interpolation and Boltzmann transport (8 atoms, 5 bands, 653 irreducible k-points): 11 s on 4 vCPUs (Intel Xeon).", "Together these used 16 vCPU-minutes."]}}